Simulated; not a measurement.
{"formula": "YTaO4", "space_group": "C2/c", "property": "point defect", "of": {"defect": "W on Ta's site"}, "method": {"name": "DD-RSH-CAM supercell at one k-point, with the atoms held where r²SCAN left them after a search in PBEsol, and corrected for its size", "program": "VASP 6.6.1, with our DFT code for the band gap and the permittivities, and pydefect 0.10.1 for the correction", "known_error": "Seventeen donors' levels were 0.19 eV from measured ones on average, but the six deeper than 0.1 eV were 0.4 off and the worst 1.7."}, "notes": ["Charges from +1 to −3 were calculated, in a supercell of 60 atoms whose images lie 9.8 Å apart. There, at one mean-value k-point, away from Γ, VASP relaxed 17 defect structures with PBEsol, and then, with r²SCAN, the best at each charge that the defect held. A relaxation stops, often at its first step in the second functional, once it is predicted to gain under 4 meV more in the first or 8 meV in the second, and that gain is counted. One that runs out of steps may have up to 50 meV left. The size correction (after Kumagai and Oba) uses a static permittivity of 13 to 29 by axis.", "Where W has a partly filled d or f shell, its levels are less sure, since its structures and spins are r²SCAN's, and a hybrid too can misplace such a shell.", "Each charge's spin was chosen in PBEsol, at a k-point that splits degenerate levels, so a higher one may be the true one. Only the nearest neighbours are listed, so longer bonds may be left out.", "The remaining notes are on the crystal's structure and ground state.", "In a wide-gap oxide of Ti, V, Nb, Ta, Mo or W, the gap in r²SCAN is typically 0 to 15% below the measured edge of absorption, by our tests."], "caution": "Some of these results are doubtful; see the notes after them.", "structure": {"cell": {"a": 6.99, "b": 10.966, "c": 5.06, "beta": 130.65}, "sites": [["Y", "4e", 0, 0.1314, 0.25], ["Ta", "4e", 0, 0.6018, 0.25], ["O", "8f", 0.1575, 0.2903, 0.6607], ["O", "8f", 0.2426, 0.4686, 0.2118]], "relaxed_in": "r²SCAN", "starting_structure": "a calculated one from the Materials Project"}, "values": {"host_band_gap_eV": 6.98, "stable_charges": [1, 0, -1, -3], "transition_levels": [{"charges": "+1/0", "above_valence_band_eV": 4.24, "below_conduction_band_eV": 2.74}, {"charges": "0/-1", "above_valence_band_eV": 5.08, "below_conduction_band_eV": 1.9}, {"charges": "-1/-3", "above_valence_band_eV": 6.49, "below_conduction_band_eV": 0.5}]}, "ground_state": {"method": "r²SCAN", "program": "our DFT code", "energy_above_hull_meV_per_atom": 0, "magnetic_order": "none"}, "notes_on_the_results": {"notes": ["VASP then ran DD-RSH-CAM on five of the defect's structures and on the perfect cell, with the atoms held. Those are the states that were stable in r²SCAN or might become so, and the hybrid hasn't tested any other charge. The valence-band top is the perfect cell's highest level, moved by r²SCAN's step from its k-point to the true top, and the gap of 7.0 eV is DD-RSH-CAM's by our DFT code. These values leave out spin–orbit coupling, which hardly changes the ground state's gap. DD-RSH-CAM's share of exact exchange falls from 100% at short range to 23% at long range, which is the inverse of the crystal's electronic permittivity, and is half way between at 0.3 Å. Where a band edge is made of d levels whose shell isn't full, DD-RSH-CAM's gap can be far too wide: by 1 to 3 eV in the monoxides from MnO to NiO (Liu et al., 2020, J. Phys.: Condens. Matter 32, 015502). In our tests it is 0.7 eV too wide in TiO₂, whose shell is empty, and in LiCoO₂, whose cobalt has no moment, it is 6.5 eV where HSE06 gives 4.2.", "As the Fermi level rises through the gap, the defect's charge goes from +1 to 0, then −1, then −3. (+1/0) lies 4.24 eV above the valence-band top and 2.74 eV below the conduction-band bottom. (0/−1) lies 5.08 eV above the valence-band top and 1.90 eV below the conduction-band bottom. (−1/−3) lies 6.49 eV above the valence-band top and 0.50 eV below the conduction-band bottom. It takes more than one electron at once (negative U), and there the charge −2 lies 0.12 eV higher.", "Counting from the valence-band top, the study from r²SCAN's energies, in HSE06's gap of 5.7 eV, has (+1/0) at 3.90 eV; (0/−1) at 4.62 eV; (−1/−3) at 5.44 eV. That puts (+1/0) 1.82 eV, (0/−1) 1.10 eV and (−1/−3) 0.28 eV below HSE06's conduction-band bottom.", "At a charge of +1, it has 4 O at 1.79 to 1.87 Å, where Ta had 4 O at 1.86 to 1.94 Å. At a charge of 0, with one unpaired electron and 88% of the atoms' spin on one W, it has 4 O at 1.86 to 1.92 Å, where Ta had 4 O at 1.86 to 1.94 Å. At a charge of −1, with two unpaired electrons and 89% of the atoms' spin on one W, it has 6 O at 1.94 to 2.33 Å, where Ta had 6 O at 1.86 to 2.34 Å. At a charge of −3, it has 5 O at 1.93 to 2.25 Å, where Ta had 5 O at 1.86 to 2.34 Å, and lies 0.4 Å off the site.", "At a charge of −3, DD-RSH-CAM leaves a force of 0.8 eV/Å, net of any in the perfect cell, on an atom, so that state might gain up to some tenths of an eV by relaxing.", "In the study in r²SCAN, the last electron at a charge of −3 is bound hardly more deeply, if at all, than one that traps itself in the perfect crystal, which gains 0.62 eV with its self-interaction avoided. So it may belong or pass to the host, and that charge may not be stable.", "Another form of this crystal is 4 meV per atom lower, so this one may be unstable to a distortion that this supercell can't hold."]}, "run_times": {"this_property": ["Our DFT code, r²SCAN DFPT permittivity and Born charges with their ground state (12 atoms, 75 k-points, further k-points of its own for the field's response): 6 s on 16 vCPUs (AMD EPYC).", "Our DFT code, RPA@r²SCAN dielectric matrix at one q-point with its ground state (12 atoms, 4 k-points, 1,321 empty bands, 150 eV screening cutoff): 15 s on 16 vCPUs (AMD EPYC).", "Our DFT code, DD-RSH-CAM single point (12 atoms, 45 k-points): 22 s on 16 vCPUs (AMD EPYC).", "Our DFT code, DD-RSH-CAM's screened stand-in single point with band energies (12 atoms, 45 k-points, bands at 4 k-points): 56 s on 16 vCPUs (Intel Xeon).", "Our DFT code, r²SCAN single point (12 atoms, 75 k-points): 8 s on 4 vCPUs (AMD EPYC).", "Our DFT code, HSE06 single point with band energies (12 atoms, 45 k-points, bands at 4 k-points): 39 s on 16 vCPUs (AMD EPYC).", "Our DFT code, r²SCAN single point with band energies (12 atoms, 147 k-points, bands at 4 k-points): 11 s on 4 vCPUs (AMD EPYC).", "Our DFT code, r²SCAN DFPT Γ-point phonons, permittivity and Born charges with their ground state (12 atoms, 75 k-points, further k-points of its own for the field's response): 18 s on 16 vCPUs (AMD EPYC).", "pydefect, finite-size charge corrections, 23 runs: 2 to 3 s each on 4 vCPUs (AMD EPYC), summing to 57 s.", "Its runs, timed or not, include those on the perfect crystal, and the semilocal search for the defect's structures."]}}